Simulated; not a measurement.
{"formula": "La2MgN2I2", "space_group": "I4/mmm", "property": "Bader charges", "method": {"name": "r²SCAN+rVV10, with Bader's analysis of the density", "program": "our DFT code", "known_error": "In our tests on over 100 crystals, our DFT code's and VASP's mean charges of an element differed by 0.01 e in the median, and by about 0.3 e at most, in perchlorates, where our DFT code's match a calculation with all the electrons."}, "notes": ["A Bader charge is not an oxidation state: in a salt it's usually smaller, and in an alloy it also counts how the atoms share the space.", "Our own script averages the atoms' charges, and gives any maximum of the density on a bond between two like atoms of a non-metal or metalloid to those atoms.", "The values leave out spin–orbit coupling."], "caution": "The crystal's structure or ground state is in some doubt; see the notes after the results.", "values": {"mean_charges_e": {"La": 1.83, "Mg": 1.68, "N": -1.93, "I": -0.74}, "mean_basin_volumes_Å3": {"La": 20.9, "Mg": 5.1, "N": 15.9, "I": 44.8}}, "structure": {"cell": {"a": 4.175, "c": 19.304}, "sites": [["La", "4e", 0, 0, 0.4209], ["Mg", "2a", 0, 0, 0], ["N", "4c", 0, 0.5, 0], ["I", "4e", 0, 0, 0.1721]], "relaxed_in": "r²SCAN+rVV10", "starting_structure": "a calculated one from the Alexandria database"}, "ground_state": {"method": "r²SCAN+rVV10", "program": "our DFT code", "energy_above_hull_meV_per_atom": 8, "magnetic_order": "none"}, "notes_on_the_results": {"notes": ["The remaining notes are on the crystal's structure and ground state.", "At its size, the gap in r²SCAN+rVV10 is typically 20 to 40% too narrow, by our tests, and can be under half the real one."]}, "run_times": {"this_property": ["Our DFT code, r²SCAN+rVV10 single point with Bader charges (7 atoms, 243 k-points): 19 s on 4 vCPUs (Intel Xeon)."]}}